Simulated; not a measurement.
{"formula": "AlVO4", "space_group": "P-1", "property": "relaxed structure and formation energy", "method": {"name": "r²SCAN", "program": "dft", "known_error": "On oxides and halides in our tests, it missed measured formation enthalpies by 0.07 eV per atom and volumes by 1% on average. Its competing phases and elements may have used one too. Put on one zero, their energies agreed within 0.13 meV per atom in nine of ten, but about one magnetic run in fifty ended in another state."}, "notes": ["A learned potential took the relaxation's first steps, and DFT finished it. No distortion of lower symmetry was looked for, except any that an order of spins or orbitals brings, so the crystal may be unstable against one.", "The hull is built from a list of measured and predicted phases of these elements, in the same method. Most of those were relaxed by a learned potential and then loosely by DFT, which in a few left the potential's cell as it was.", "In our tests the cohesive energies of 22 transition metals missed by 0.4 eV per atom on average, and a compound carries its elements' errors in proportion.", "A label such as Al1 counts that element's sites, in the structure's order.", "The formation energy is relative to fcc Al, bcc V and O₂ molecules.", "In our tests on thirteen oxides of pentavalent V, the gap in r²SCAN was from 13% narrower than the measured one to 30% wider, and more often wider."], "structure": {"cell": {"a": 6.523, "b": 7.744, "c": 9.12, "alpha": 96.21, "beta": 107.21, "gamma": 101.43}, "sites": [["Al", "2i", 0.0372, 0.1926, 0.4924], ["Al", "2i", 0.2509, 0.8003, 0.0918], ["Al", "2i", 0.4609, 0.383, 0.7101], ["V", "2i", 0.0029, 0.4963, 0.7552], ["V", "2i", 0.196, 0.1002, 0.8438], ["V", "2i", 0.4831, 0.1997, 0.3751], ["O", "2i", 0.0426, 0.2007, 0.9255], ["O", "2i", 0.0492, 0.0233, 0.6427], ["O", "2i", 0.0492, 0.349, 0.3522], ["O", "2i", 0.1553, 0.3684, 0.6741], ["O", "2i", 0.1594, 0.5976, 0.9319], ["O", "2i", 0.2486, 0.6353, 0.2365], ["O", "2i", 0.2529, 0.7972, 0.5326], ["O", "2i", 0.2577, 0.935, 0.9342], ["O", "2i", 0.3546, 0.2267, 0.5239], ["O", "2i", 0.3582, 0.0093, 0.246], ["O", "2i", 0.4562, 0.2427, 0.8612], ["O", "2i", 0.4778, 0.3818, 0.2852]], "relaxed_in": "r²SCAN", "before_relaxation": {"source": "a calculated one from the Materials Project", "space_group": "P-1", "cell": {"a": 6.532, "b": 7.75, "c": 9.128, "alpha": 96.17, "beta": 107.28, "gamma": 101.46}, "sites": [["Al", "2i", 0.0376, 0.1924, 0.4928], ["Al", "2i", 0.2507, 0.7998, 0.0917], ["Al", "2i", 0.461, 0.3829, 0.7103], ["V", "2i", 0.0027, 0.4952, 0.7548], ["V", "2i", 0.1961, 0.1009, 0.8439], ["V", "2i", 0.4832, 0.1995, 0.3755], ["O", "2i", 0.0423, 0.2028, 0.9258], ["O", "2i", 0.0489, 0.023, 0.6422], ["O", "2i", 0.0495, 0.3494, 0.3538], ["O", "2i", 0.1565, 0.3674, 0.6746], ["O", "2i", 0.1603, 0.5976, 0.9327], ["O", "2i", 0.2495, 0.6357, 0.2368], ["O", "2i", 0.2513, 0.797, 0.5311], ["O", "2i", 0.2575, 0.9344, 0.9351], ["O", "2i", 0.3542, 0.2265, 0.5243], ["O", "2i", 0.3576, 0.008, 0.2459], ["O", "2i", 0.4572, 0.2428, 0.8613], ["O", "2i", 0.4777, 0.3822, 0.285]]}}, "values": {"formation_energy_eV_per_atom": -2.858, "energy_above_hull_meV_per_atom": 0, "cohesive_energy_eV_per_atom": 6.13, "band_gap_eV": 3.49, "gap_is_direct": false, "least_direct_gap_eV": 3.52, "density_g_per_cm3": 3.33, "volume_Å3_per_atom": 11.79, "magnetic_order": "none", "dimensions_of_bonding": 3, "is_polar": false, "nearest_neighbours_Å": {"V–O": 1.64, "Al–O": 1.78}, "neighbours": {"Al1 and Al2": "6 O at 1.84 to 1.99 Å [AlO₆ octahedron, angles 78 to 100°]", "Al3": "5 O at 1.78 to 1.90 Å [AlO₅ trigonal bipyramid]", "V1, V2 and V3": "4 O at 1.64 to 1.81 Å [VO₄ tetrahedron, angles 105 to 114°]", "O1, O3, O5, O7, O8, O10 and O12": "1 V at 1.64 to 1.71 Å and 1 Al at 1.78 to 1.89 Å (V–O–Al 142 to 172°)", "O2, O4, O6, O9 and O11": "1 V at 1.77 to 1.81 Å and 2 Al at 1.83 to 1.99 Å"}, "shortest_distances_of_other_pairs_Å": {"Al–Al": 2.87, "Al–V": 3.1, "V–V": 3.62}, "lowest_mixture_of_other_formulas": [{"formula": "V2O5", "space_group": "P4/n", "share_of_atoms": 0.583, "formation_energy_eV_per_atom": -2.478, "structure_is_from": "our own calculations"}, {"formula": "Al2O3", "space_group": "R-3c", "share_of_atoms": 0.417, "formation_energy_eV_per_atom": -3.308, "structure_is_from": "the Materials Project"}], "energy_above_that_mixture_meV_per_atom": -34}, "notes_on_the_results": {"notes": ["Through its 6 O, Al1 shares edges with 2 Al, and corners with 6 V. Through its 6 O, Al2 shares an edge with 1 Al, and corners with 6 V. Through its 5 O, Al3 shares edges with 2 Al, and corners with 5 V. Through their 4 O, V1 and V2 each share corners with 6 Al. Through its 4 O, V3 shares corners with 5 Al.", "The V₂O₅ in the mixture lies 12 meV per atom below a measured form, which is in space group Pmmn (COD 2020756).", "Another structure of this formula, one built by analogy with a form of AlNbO₄, in space group C2/m, lies 10 meV per atom above the crystal.", "The relaxed crystal is itself among the listed phases, one from the Materials Project, and the Materials Project or the COD lists a sample in its space group.", "No moments survive from a start with parallel spins.", "The band gap is indirect, from the zone-boundary point k = (0.5, −0.5, 0) to a point near k = (0.09, 0.52, −0.41). The least direct gap lies at a point near k = (0.29, −0.55, 0.18). Here k is in the reciprocal axes of the conventional cell."]}, "run_times": {"relaxation_and_ground_state": ["The learned potential PET-OMat, first guess at the structure, which DFT may not use (36 atoms): 14 s on 4 vCPUs (AMD EPYC).", "r²SCAN single point, 2 runs (36 atoms): 14 s (24 k-points, spin-polarised) and 18 s (96 k-points) on 16 vCPUs (AMD EPYC).", "r²SCAN relaxation (36 atoms, 24 k-points, 6 steps): 15 s on 16 vCPUs (AMD EPYC).", "r²SCAN single point with band energies, 2 runs (36 atoms, 24 k-points): 15 s (bands at 75 k-points) and 26 s (bands at 118 k-points) on 16 vCPUs (AMD EPYC).", "Together these used 24 vCPU-minutes."]}}